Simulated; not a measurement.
{"material": "amorphous TeO₂", "defect": "holes trapped by the film itself, singly and as a closed-shell pair", "method": "These results are calculated by density functional theory, in the hybrid HSE06 unless a key names another functional. The film is modelled by 6 periodic cells, with no surface, which were chosen from 8 for a low energy and a wide gap. First the learned potential PET-MAD-S 1.6 quenched them from the melt at about 50 K/ps, with springs to keep hot anions from pairing. r²SCAN then aged each by keeping whichever of over 100 local disturbances lowered it, and r²SCAN+rVV10 relaxed it to zero stress. Plain r²SCAN then relaxed its atoms once more. Each site is one cell, with the deepest trap that was found in it at each charge. A pair can lie elsewhere than a single carrier, or switch several bonds, so U needn't be one trap's. Our plane-wave PAW DFT code relaxed each charge at fixed volume and spin, first in r²SCAN (500 eV) from distorted starts and from the neighbouring charges' structures, and then in HSE06 (450 eV) from the best of those, at Γ. Spin–orbit coupling and zero-point motion are left out. Charged cells have Kumagai and Oba's correction, and vertical levels that of Gake et al., both in our own code, with the film's dielectric constants from perturbation theory in r²SCAN, at Γ in one to three of its cells.", "known_error": "In our tests, mostly on vacancies, H and main-group guests in oxides and nitrides, a site's thermodynamic level in HSE06 moved by 0.05 eV in VASP at the same structures (root mean square), by 0.2 in a cell four times as large, and by 0.2 with 60% more starts, which moved a mean of six sites by 0.1. Most hardly moved, and a few by 1 eV or more. Those starts moved HSE06's vertical levels by 0.4 eV, and formation energies in both HSE06 and r²SCAN by 0.2, apart from two sites in Si₃N₄. Where we compared them, HSE06's gaps of such cells lay from about 1.5 eV under measured ones (SiO₂ and AlN) to about 1 over (Nb₂O₅), so whether a level near an edge is in a real film's gap isn't settled.", "check_against_measurements": "In HSE06, eleven vertical levels in amorphous oxides were 0.9 eV from measured absorption, photoemission and detrapping energies (root mean square), which misses our bar of 0.6, though an absorption also has the attraction that these leave out. The error in a change was 1.2 eV, against 2.1 for predicting none. HSE06's thermodynamic levels in two silicate glasses failed against redox potentials in melts: under 80% of pairs were in order, and changes were worse than predicting none. A melt compensates each charge and these cells don't, and the errors follow the defect's charge, by about 1 eV for each unit.", "definitions": "A level is the Fermi level at which two relaxed charges are equal in energy, whatever barrier lies between them. A vertical level keeps the atoms of its first charge, and has no attraction between electron and hole. Each method's edges are its own highest filled and lowest empty levels of the same cell with nothing added. They can be tail states, and they and the film's own traps can lie on the miscoordinated atoms that a fast quench leaves. U is the level at which a charge gains an electron less that at which it loses one. A carrier counts as spread if under about half of it lies in a sphere of 15 atoms' volume. So small a cell can't hold a shallow, hydrogen-like state. A state with no unpaired electron is spin-restricted. Each method has its own state of each charge, which is the lowest that it found, except that one with a spread carrier has to be 0.7 eV lower to count. Charges that weren't tried can be lower, as the film itself can trap further carriers. A bond is any contact within 0.45 Å of the covalent radii's sum that no third atom bridges at over 80°. An atom's spin or share is that in its Voronoi cell.", "charges_tried": ["+2", "+1", "0"], "site": "6 of 6", "the_host_cells_atoms_by_number_of_bonds_in_r2scan": {"O": {"1": 6, "2": 59, "3": 3}, "Te": {"3": 7, "4": 23, "5": 4}}, "structure_before_relaxing_made_from_the_r2scan_host": {"lattice_angstrom": [[11.893, 0.335, 0.009], [0.335, 11.0, 0.235], [0.012, 0.231, 12.333]], "positions_angstrom": {"O1": [7.55, 8.55, 1.08], "O2": [6.77, 0.76, 7.57], "O3": [0.49, 6.57, 5.17], "O4": [11.77, 10.83, 11.58], "O5": [7.14, 11.31, 1.65], "O6": [11.79, 1.25, 8.59], "O7": [9.92, 4.62, 5.18], "O8": [5.36, 3.52, 10.26], "O9": [9.12, 1.61, 8.93], "O10": [6.45, 7.18, 3.12], "O11": [2.31, 1.28, 10.06], "O12": [8.0, 2.45, 2.32], "O13": [5.99, 5.73, 5.47], "O14": [1.18, 7.8, 7.3], "O15": [2.62, 2.95, 5.1], "O16": [5.87, 5.89, 0.74], "O17": [2.37, 4.57, 7.22], "O18": [4.67, 8.47, 11.64], "O19": [0.33, 5.23, 8.66], "O20": [9.49, 1.94, 4.45], "O21": [5.15, 10.5, 9.87], "O22": [4.75, 3.03, 7.01], "O23": [12.02, 5.08, 3.08], "O24": [9.6, 10.71, 3.03], "O25": [7.17, 8.66, 9.95], "O26": [8.67, 8.79, 7.75], "O27": [10.53, 3.58, 7.85], "O28": [7.69, 4.19, 4.2], "O29": [2.49, 6.7, 11.8], "O30": [4.27, 6.38, 3.49], "O31": [3.87, 4.59, 1.78], "O32": [3.88, 9.08, 4.12], "O33": [2.95, 2.08, 1.41], "O34": [7.34, 9.42, 3.81], "O35": [8.97, 10.5, 5.77], "O36": [11.97, 7.04, 1.03], "O37": [1.68, 7.37, 3.15], "O38": [3.4, 7.02, 5.8], "O39": [10.39, 8.61, 10.47], "O40": [5.71, 2.93, 1.18], "O41": [11.02, 10.19, 7.47], "O42": [11.5, 9.58, 4.54], "O43": [5.98, 11.1, 5.32], "O44": [7.02, 6.63, 7.92], "O45": [2.05, 9.34, 12.25], "O46": [8.48, 6.97, 4.86], "O47": [4.93, 9.66, 1.68], "O48": [6.75, 1.27, 10.22], "O49": [10.68, 5.1, 12.23], "O50": [0.17, 1.71, 5.9], "O51": [1.97, 10.31, 7.0], "O52": [6.76, 5.85, 10.38], "O53": [2.38, 4.11, 10.01], "O54": [2.14, 0.41, 4.41], "O55": [8.4, 6.03, 1.86], "O56": [5.5, 9.28, 7.5], "O57": [9.94, 6.26, 7.27], "O58": [1.45, 4.14, 0.64], "O59": [4.45, 5.66, 8.64], "O60": [4.56, 1.49, 11.74], "O61": [11.83, 10.4, 1.81], "O62": [11.96, 3.03, 10.88], "O63": [12.06, 2.37, 2.12], "O64": [8.02, 4.12, -0.04], "O65": [9.77, 2.14, 0.13], "O66": [2.4, 10.34, 2.27], "O67": [8.94, 10.88, 11.44], "O68": [3.01, 8.86, 9.11], "Te69": [5.48, 11.16, 7.09], "Te70": [7.69, 6.2, 12.4], "Te71": [3.32, 7.79, 0.53], "Te72": [5.19, 7.44, 4.88], "Te73": [11.39, 11.17, 3.56], "Te74": [8.03, 11.14, 4.19], "Te75": [7.47, 2.13, 0.58], "Te76": [11.85, 6.94, 3.16], "Te77": [4.01, 3.16, 0.29], "Te78": [0.59, 5.75, 12.0], "Te79": [1.16, 2.48, 9.3], "Te80": [8.04, 5.36, 5.77], "Te81": [1.28, 10.76, 0.58], "Te82": [9.39, 3.54, 3.5], "Te83": [11.35, 5.13, 6.92], "Te84": [6.1, 4.81, 8.95], "Te85": [4.83, 1.62, 9.88], "Te86": [1.46, 3.27, 2.43], "Te87": [3.81, 4.18, 5.95], "Te88": [10.31, 9.65, 11.97], "Te89": [1.27, 9.33, 8.45], "Te90": [10.04, 9.01, 6.4], "Te91": [10.11, 3.62, 11.16], "Te92": [8.23, 7.83, 2.92], "Te93": [1.81, 8.01, 5.26], "Te94": [4.98, 8.68, 9.41], "Te95": [2.32, 5.6, 8.85], "Te96": [10.45, 1.68, 7.33], "Te97": [3.95, 10.72, 3.24], "Te98": [8.3, 7.42, 9.07], "Te99": [8.28, 11.15, 9.47], "Te100": [6.38, 9.96, 0.51], "Te101": [1.98, 1.24, 6.09], "Te102": [5.51, 5.2, 2.56]}}, "gap_in_hse06_ev": 3.91, "gap_in_r2scan_ev": 3.09, "levels": [{"charges": "+2/+1", "above_valence_edge_in_hse06_ev": 1.72, "below_conduction_edge_in_hse06_ev": 2.19, "above_valence_edge_in_r2scan_ev": 1.16}, {"charges": "+1/0", "above_valence_edge_in_hse06_ev": 0.61, "below_conduction_edge_in_hse06_ev": 3.3, "above_valence_edge_in_r2scan_ev": 0.24}, {"charges": "+2/0", "above_valence_edge_in_hse06_ev": 1.16, "below_conduction_edge_in_hse06_ev": 2.74, "above_valence_edge_in_r2scan_ev": 0.7}], "vertical_levels": [{"from_charge": "+2", "to_charge": "+1", "above_valence_edge_in_hse06_ev": 3.17, "below_conduction_edge_in_hse06_ev": 0.74}, {"from_charge": "+1", "to_charge": "+2", "above_valence_edge_in_hse06_ev": -0.25, "below_conduction_edge_in_hse06_ev": 4.16, "notes_on_hse06": ["Here it lies within the valence band."]}, {"from_charge": "+1", "to_charge": "0", "above_valence_edge_in_hse06_ev": 1.71, "below_conduction_edge_in_hse06_ev": 2.2}], "u_by_charge_in_hse06_ev": {"+1": -1.11}, "states_in_hse06": [{"charge": "+2", "unpaired_electrons": 0, "carriers": "bound", "lowest_of_the_charges_tried_at_fermi_levels": "below 1.16 eV", "correction_included_in_hse06_ev": 0.16, "trapped_pairs": [{"what": "two holes, on a Te that five or six short bonds show to be hexavalent", "mainly_on": [{"atom": "Te94", "bonds": "O at 1.86, O at 1.89, O at 1.96, O at 1.97, O at 1.98, O at 1.99 Å"}]}], "other_minima": [{"uncorrected_energy_over_this_in_hse06_ev": 0.62, "unpaired_electrons": 0}], "unpaired_electrons_tried_in_either_method": [0], "starts": {"HSE06": 2, "r²SCAN": 12}, "largest_force_ev_per_angstrom": 0.04, "relaxed_positions_of_atoms_that_moved_over_0.15_angstrom": {"O4": [11.68, 10.69, 11.63], "O5": [6.99, 11.37, 1.75], "O6": [11.96, 1.25, 8.54], "O8": [5.1, 3.85, 10.0], "O9": [9.25, 1.39, 8.97], "O11": [2.5, 1.57, 9.98], "O14": [1.45, 7.74, 7.4], "O15": [2.07, 3.24, 5.45], "O17": [3.01, 4.78, 7.61], "O18": [4.73, 8.43, 11.43], "O19": [0.3, 5.34, 8.48], "O21": [5.44, 10.52, 9.81], "O22": [4.62, 2.79, 6.57], "O25": [6.99, 8.36, 9.95], "O26": [8.84, 8.88, 7.88], "O30": [4.31, 6.45, 3.35], "O38": [3.4, 6.98, 5.63], "O39": [10.0, 8.61, 10.62], "O41": [11.27, 10.08, 7.42], "O43": [6.04, 10.84, 5.45], "O44": [7.2, 6.72, 7.8], "O48": [6.82, 1.69, 10.07], "O50": [0.13, 1.42, 5.84], "O51": [2.23, 10.26, 6.95], "O52": [7.23, 5.53, 10.11], "O53": [2.08, 4.32, 10.12], "O54": [2.38, 0.7, 4.4], "O56": [5.57, 9.09, 7.64], "O59": [4.81, 6.77, 9.21], "O60": [4.69, 1.7, 11.62], "O67": [8.79, 10.96, 11.6], "O68": [3.24, 8.89, 9.22], "Te69": [5.52, 11.01, 7.19], "Te71": [3.33, 7.81, 0.37], "Te79": [1.18, 2.63, 9.3], "Te83": [11.22, 5.02, 6.72], "Te84": [6.0, 5.31, 8.77], "Te85": [4.87, 1.96, 9.77], "Te87": [3.67, 4.16, 5.88], "Te88": [10.12, 9.7, 12.09], "Te89": [1.48, 9.34, 8.38], "Te94": [5.1, 8.72, 9.5], "Te95": [2.06, 5.8, 8.92], "Te96": [10.54, 1.55, 7.34], "Te98": [8.46, 7.42, 9.05], "Te99": [8.14, 11.24, 9.56]}}, {"charge": "+1", "unpaired_electrons": 1, "carriers": "bound", "correction_included_in_hse06_ev": 0.05, "atoms_with_most_spin": [{"atom": "Te94", "spin": 0.27, "bonds": "O at 1.84, O at 1.93, O at 2.02, O at 2.08, O at 2.09 Å"}, {"atom": "O25", "spin": 0.2, "bonds": "Te at 1.93, Te at 2.08 Å"}, {"atom": "O68", "spin": 0.16, "bonds": "Te at 1.93, Te at 2.02 Å"}], "other_minima": [{"uncorrected_energy_over_this_in_hse06_ev": 0.15, "unpaired_electrons": 1}, {"uncorrected_energy_over_this_in_hse06_ev": 0.31, "unpaired_electrons": 1}], "unpaired_electrons_tried_in_either_method": [1], "starts": {"HSE06": 6, "r²SCAN": 7}, "largest_force_ev_per_angstrom": 0.025, "relaxed_positions_of_atoms_that_moved_over_0.15_angstrom": {"O15": [2.48, 2.98, 5.16], "O18": [4.65, 8.42, 11.47], "O25": [6.96, 8.58, 9.88], "O41": [11.12, 10.04, 7.48], "O52": [6.88, 5.83, 10.24], "O59": [4.4, 5.83, 8.77]}}, {"charge": "0", "unpaired_electrons": 0, "lowest_of_the_charges_tried_at_fermi_levels": "above 1.16 eV", "unpaired_electrons_tried_in_either_method": [0], "starts": {"HSE06": 2, "r²SCAN": 3}, "largest_force_ev_per_angstrom": 0.023}]}